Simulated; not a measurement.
{"formula": "V8MoCr2", "space_group": "C2/m", "property": "magnetic ground state among collinear orders", "method": {"name": "r²SCAN", "program": "dft", "known_error": "On metals of V to Ni other than oxides and halides in our tests, it told rightly whether a magnet has a net moment or is an antiferromagnet in 82 of 96, made strong magnets' net moments 14% too large on average, and gave moments to 13 of 22 that have no magnetic order. Its competing phases and elements may have used any of our builds. Put on one zero, their energies agreed within 0.13 meV per atom in nine of ten, but about one magnetic run in fifty ended in another state."}, "notes": ["The moments are spins alone, and a site's is that within a sphere whose radius is about 0.4 of its atom's shortest bond.", "A label such as V1 counts that element's sites, in the structure's order.", "r²SCAN puts the magnetic metals Cr, Fe and Co too low in energy beside many of their compounds, so one that has been made can seem unstable, most of all where that element is among its competing phases.", "Plain r²SCAN's moments in the antiferromagnetic metals that we tested were about right where the measured ones are large, but 1 to 2 μB too high where those are about 2 μB or less. Plain r²SCAN also gives moments, small or large, to many metals that have no magnetic order."], "caution": "Some of these results are doubtful; see the notes after them.", "values": {"magnetic_order": "antiferromagnetic", "kind_of_order_is_decided_in_this_method": true, "net_moment_μB_per_formula_unit": 0.0, "site_moments_μB": {"V1": [0.62, -0.62], "V2": [0.25, -0.25], "V3": [0.52, -0.52], "Cr": [1.35, -1.35]}, "list_of_orders": [{"order": "the ground state's order (spins opposed in all of the Cr–V3 pairs at 2.46 Å)", "energy_meV_per_magnetic_atom": -3.0}, {"order": "no moments", "energy_meV_per_magnetic_atom": 0}]}, "structure": {"cell": {"a": 15.05, "b": 2.981, "c": 6.762, "beta": 106.69}, "sites": [["V", "4i", 0.0934, 0, 0.4644], ["V", "4i", 0.1851, 0, 0.9042], ["V", "4i", 0.3604, 0, 0.8133], ["V", "4i", 0.454, 0, 0.2721], ["Mo", "2a", 0, 0, 0], ["Cr", "4i", 0.2713, 0, 0.3678]], "relaxed_in": "r²SCAN", "starting_structure": "a calculated one from the Alexandria database"}, "ground_state": {"method": "r²SCAN", "program": "dft", "energy_above_hull_meV_per_atom": 37}, "notes_on_the_results": {"notes": ["By their coarse meshes of k-points, the list's energies can be several meV off.", "Spins are opposed in all of the Cr–V3 pairs at 2.50 Å and in all of the Cr–V1 pairs at 2.51 Å.", "This is the lowest state found from 24 collinear starts. The list's distances and energies, per magnetic atom, are from rougher runs with fewer k-points, on the structure relaxed from parallel spins. With the two compared states relaxed and with the full k-points, this state lies 6.3 meV per magnetic atom below the state without moments. The atoms that count as magnetic here are half of the V and all of the Cr."]}}